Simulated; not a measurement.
{"formula": "BaScV2O8", "space_group": "P-3m1", "property": "Bader charges", "method": {"name": "r²SCAN, with Bader's analysis of the density", "program": "our DFT code", "known_error": "In our tests on over 100 crystals, our DFT code's and VASP's mean charges of an element differed by 0.01 e in the median, and by about 0.3 e at most, in perchlorates, where our DFT code's match a calculation with all the electrons."}, "notes": ["Sites are numbered by element in the order of the structure's list, and are given only where an element's atoms differ by 0.05 e or more.", "A Bader charge is not an oxidation state: in a salt it's usually smaller, and in an alloy it also counts how the atoms share the space.", "Our own script averages the atoms' charges, and gives any maximum of the density on a bond between two like atoms of a non-metal or metalloid to those atoms.", "Electrons between the atoms, as in an electride, count as an atom's unless the density has a maximum there.", "The remaining notes are on the crystal's structure and ground state.", "r²SCAN can give a metal moments that are too large, or that the real one lacks, and can choose the wrong order."], "caution": "The crystal's structure or ground state is in some doubt; see the notes after the results.", "structure": {"cell": {"a": 5.589, "c": 7.33}, "sites": [["Ba", "1a", 0, 0, 0], ["Sc", "1b", 0, 0, 0.5], ["V", "2d", "1/3", "2/3", 0.2447], ["O", "2d", "1/3", "2/3", 0.0183], ["O", "6i", 0.1647, 0.8353, 0.3183]], "relaxed_in": "r²SCAN", "starting_structure": "a calculated one from the Alexandria database"}, "values": {"mean_charges_e": {"Ba": 1.69, "Sc": 2.18, "V": 2.26, "O": -1.05}, "charges_of_unlike_sites_e": {"O1": -0.97, "O2": -1.07}, "mean_basin_volumes_Å3": {"Ba": 24.7, "Sc": 8.4, "V": 7.7, "O": 17.8}}, "ground_state": {"method": "r²SCAN", "program": "our DFT code", "energy_above_hull_meV_per_atom": 123, "magnetic_order": "ferromagnetic", "kind_of_order_is_decided_in_this_method": false}, "notes_on_the_results": {"notes": ["The basins leave out 4% of the cell, where the density is under 0.001 electrons per bohr³.", "The remaining notes are on the crystal's structure and ground state.", "The magnetic order is undecided, since a rougher run with opposed spins, which are slight within the atomic spheres, ended near or below parallel spins and wasn't followed up.", "The ground state's Fermi level lies about 0.4 eV below a gap of about 3.4 eV, with 1 hole between them for every 12 atoms. The crystal's carriers and moments are those of holes in its anions' p bands. A functional without exact exchange spreads such holes too far, and so can a hybrid on the same symmetric structure. A real crystal would probably trap them, on single anions or in bonds between two, and not be a magnetic metal."]}, "run_times": {"this_property": ["Our DFT code, r²SCAN single point with Bader charges (12 atoms, 525 k-points, spin-polarised): 17 s on 16 vCPUs (AMD EPYC)."]}}